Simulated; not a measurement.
{"formula": "CaTa2O3(PO4)2", "space_group": "C2/c", "property": "electronic permittivity and Born charges", "method": {"name": "HSE06 perturbation theory, with the ions held, on the structure from r²SCAN", "program": "dft", "known_error": "In our tests of HSE06 on 19 crystals without moments, the electronic permittivity was typically 2% from the measured one, and at worst 35% too low."}, "notes": ["The indices and the reflectance, at normal incidence, hold well below the gap and above the vibrations, and the polarisability is by Clausius and Mossotti's relation. A single permittivity is a mean over directions, and the single index and the reflectance follow from the mean electronic permittivity. The principal indices are listed lowest first, and the birefringence is their spread.", "Tensors have x along a and y in the plane of a and b, and a Born tensor is that of the atom at its site's listed position, with a row for each direction of the field. An element's sites are numbered in the structure's order.", "The structure's stability wasn't tested in HSE06.", "The values leave out spin–orbit coupling.", "The remaining notes are on the crystal's structure and ground state.", "In a wide-gap oxide of Ti, V, Nb, Ta, Mo or W, the gap in r²SCAN is typically 0 to 15% below the measured edge of absorption, by our tests."], "caution": "Some of these results are doubtful; see the notes after them.", "values": {"electronic_permittivity": 3.33, "refractive_index": 1.82, "principal_refractive_indices": [1.797, 1.826, 1.849], "birefringence": 0.052, "reflectance_below_the_gap": 0.085, "electronic_polarisability_Å3_per_formula_unit": 22.0, "electronic_permittivity_tensor": [[3.35, 0, -0.03], [0, 3.23, 0], [-0.03, 0, 3.41]], "born_charges_e": [{"site": "Ca", "mean": 2.61, "tensor": [[2.5, 0, 0.12], [0, 2.95, 0], [0.01, 0, 2.38]]}, {"site": "Ta", "mean": 7.06, "tensor": [[7.05, 0.14, -0.42], [-0.98, 6.47, -0.92], [0.06, 0.73, 7.65]]}, {"site": "P", "mean": 4.42, "tensor": [[4.65, -0.72, 0.3], [-0.49, 4.25, 0.09], [-0.26, -0.31, 4.37]]}, {"site": "O1", "mean": -2.75, "tensor": [[-5.49, 0, 0.3], [0, -1.59, 0], [-0.05, 0, -1.19]]}, {"site": "O2", "mean": -1.89, "tensor": [[-1.92, -0.56, -0.44], [-0.63, -2.14, -0.26], [-0.25, -0.08, -1.61]]}, {"site": "O3", "mean": -2.75, "tensor": [[-1.0, -0.19, 0.18], [-0.19, -3.19, 2.06], [0.2, 2.85, -4.07]]}, {"site": "O4", "mean": -2.21, "tensor": [[-1.53, 0.39, 0.72], [0.16, -2.28, -1.04], [0.52, -1.15, -2.84]]}, {"site": "O5", "mean": -2.25, "tensor": [[-1.26, 0.37, -0.43], [0.23, -2.53, 1.67], [-0.17, 1.52, -2.96]]}, {"site": "O6", "mean": -2.3, "tensor": [[-4.5, 0.64, -0.12], [1.2, -1.27, 0.11], [-0.07, 0.05, -1.13]]}]}, "structure": {"cell": {"a": 14.969, "b": 10.793, "c": 5.225, "beta": 93.75}, "sites": [["Ca", "4e", 0, 0.1057, 0.25], ["Ta", "8f", 0.1245, 0.3795, 0.2329], ["P", "8f", 0.1482, 0.1671, 0.7431], ["O", "4e", 0, 0.3319, 0.25], ["O", "8f", 0.0841, 0.0689, 0.6352], ["O", "8f", 0.1117, 0.4756, 0.9268], ["O", "8f", 0.1199, 0.2154, 0.0045], ["O", "8f", 0.1502, 0.2743, 0.5491], ["O", "8f", 0.244, 0.1149, 0.7868]], "relaxed_in": "r²SCAN", "starting_structure": "a guess, made by putting other elements into another crystal's structure, and relaxing or resizing it with learned potentials"}, "ground_state": {"method": "r²SCAN", "program": "dft", "energy_above_hull_meV_per_atom": 0, "magnetic_order": "none"}, "notes_on_the_results": {"notes": ["Those differ slightly, which adds to the error of any difference between the runs, and can by itself fail a check.", "The field's k-mesh was a little too coarse. So HSE06's response is corrected by two thirds of the change that r²SCAN shows from that mesh to a converged one, since HSE06's electronic permittivity changed by about that share in our tests. Uncorrected, the mean electronic permittivity is 3.31."]}, "run_times": {"this_property": ["HSE06 single point (32 atoms, 9 k-points): 16 s on 16 vCPUs (AMD EPYC).", "HSE06 DFPT permittivity and Born charges with their ground state (32 atoms, 9 k-points): 10 min on 16 vCPUs (AMD EPYC).", "r²SCAN DFPT permittivity and Born charges with their ground state (32 atoms, 9 k-points): 59 s on 16 vCPUs (AMD EPYC).", "r²SCAN DFPT permittivity and Born charges with their ground state (32 atoms, 30 k-points, further k-points of its own for the field's response): 26 s on 16 vCPUs (AMD EPYC).", "Together these used 3.2 vCPU-hours."]}}